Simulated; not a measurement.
{"formula": "Ti2PtCu2AuZn2", "space_group": "P-4m2", "property": "relaxed structure and formation energy", "method": {"name": "r²SCAN", "program": "dft", "known_error": "On alloys and other crystals with few anions or none in our tests, it missed measured formation enthalpies by 0.05 eV per atom and volumes by 1.5% on average. Its competing phases and elements may have used any of our builds. Put on one zero, their energies agreed within 0.13 meV per atom in nine of ten, but about one magnetic run in fifty ended in another state."}, "notes": ["A learned potential took the relaxation's first steps, and DFT finished it. No distortion of lower symmetry was looked for, except any that an order of spins or orbitals brings, so the crystal may be unstable against one.", "The values with spin–orbit coupling rest on a further run, with no atom moved. All the others leave it out.", "The hull is built from a list of measured and predicted phases of these elements, in the same method. Most of those were relaxed by a learned potential and then loosely by DFT, which in a few left the potential's cell as it was.", "In our tests the cohesive energies of 22 transition metals missed by 0.4 eV per atom on average, and a compound carries its elements' errors in proportion.", "The states at the Fermi level are averaged over about 0.1 eV.", "A label such as Cu1 counts that element's sites, in the structure's order.", "Our list of phases has no other structure of this formula, so none was compared."], "values": {"formation_energy_eV_per_atom": -0.415, "energy_above_hull_meV_per_atom": 37, "cohesive_energy_eV_per_atom": 4.07, "band_gap_eV": 0.0, "states_at_fermi_level_per_eV_per_atom": 0.64, "unenhanced_sommerfeld_coefficient_mJ_per_K2_per_mol_of_atoms": 1.5, "density_g_per_cm3": 10.73, "volume_Å3_per_atom": 14.42, "magnetic_order": "none", "formation_energy_with_spin_orbit_eV_per_atom": -0.423, "band_gap_with_spin_orbit_eV": 0.0, "states_at_fermi_level_with_spin_orbit_per_eV_per_atom": 0.63, "dimensions_of_bonding": 3, "is_polar": false, "nearest_neighbours_Å": {"Ti–Cu": 2.62, "Ti–Pt": 2.62, "Cu–Zn": 2.65, "Pt–Zn": 2.65, "Au–Zn": 2.66}, "neighbours": {"Ti": "2 Pt at 2.62 Å, 4 Cu (2 at 2.62 and 2 at 2.69 Å), 2 Au at 2.69 Å and 5 Zn (1 at 3.04 and 4 at 3.05 Å)", "Pt": "4 Ti at 2.62 Å, 4 Zn at 2.65 Å and 6 Cu (4 at 3.05 and 2 at 3.11 Å)", "Cu1": "4 Ti at 2.62 Å, 4 Zn at 2.65 Å, 4 Pt at 3.05 Å and 2 Au at 3.11 Å", "Cu2": "4 Zn at 2.66 Å, 4 Ti at 2.69 Å, 4 Au at 3.05 Å and 2 Pt at 3.11 Å", "Au": "4 Zn at 2.66 Å, 4 Ti at 2.69 Å and 6 Cu (4 at 3.05 and 2 at 3.11 Å)", "Zn": "2 Pt at 2.65 Å, 4 Cu (2 at 2.65 and 2 at 2.66 Å), 2 Au at 2.66 Å and 5 Ti (1 at 3.04 and 4 at 3.05 Å)"}, "lowest_mixture_of_other_formulas": [{"formula": "TiPtZn", "space_group": "Cmcm", "share_of_atoms": 0.375, "formation_energy_eV_per_atom": -0.786, "structure_is_by_analogy": true}, {"formula": "Cu3Zn", "space_group": "Pm-3m", "share_of_atoms": 0.2, "formation_energy_eV_per_atom": -0.076, "structure_is_by_analogy": true}, {"formula": "TiCu2Zn", "space_group": "Fm-3m", "share_of_atoms": 0.2, "formation_energy_eV_per_atom": -0.19, "structure_is_from": "the Materials Project"}, {"formula": "TiAu2", "space_group": "Cmcm", "share_of_atoms": 0.15, "formation_energy_eV_per_atom": -0.489, "structure_is_from": "our own calculations"}, {"formula": "TiAuZn", "space_group": "P6_3/mmc", "share_of_atoms": 0.075, "formation_energy_eV_per_atom": -0.401, "structure_is_by_analogy": true}], "energy_above_that_mixture_meV_per_atom": 37}, "structure": {"cell": {"a": 4.31, "c": 6.21}, "sites": [["Ti", "2g", 0, 0.5, 0.2406], ["Pt", "1a", 0, 0, 0], ["Cu", "1b", 0.5, 0.5, 0], ["Cu", "1d", 0, 0, 0.5], ["Au", "1c", 0.5, 0.5, 0.5], ["Zn", "2g", 0, 0.5, 0.7514]], "relaxed_in": "r²SCAN", "before_relaxation": {"source": "a calculated one from the Open Quantum Materials Database", "space_group": "P-4m2", "cell": {"a": 4.366, "c": 6.181}, "sites": [["Ti", "2g", 0, 0.5, 0.2397], ["Pt", "1a", 0, 0, 0], ["Cu", "1b", 0.5, 0.5, 0], ["Cu", "1d", 0, 0, 0.5], ["Au", "1c", 0.5, 0.5, 0.5], ["Zn", "2g", 0, 0.5, 0.7527]]}}, "notes_on_the_results": {"notes": ["The formation energy is relative to ω-Ti (lower in r²SCAN than its usual form), fcc Pt, fcc Cu, fcc Au and hcp Zn.", "No lower state came from starting with parallel or opposed spins."]}, "run_times": {"relaxation_and_ground_state": ["The learned potential PET-MAD, first guess at the structure, which DFT may not use (8 atoms): 12 s on 4 vCPUs (AMD EPYC).", "r²SCAN single point, 11 runs: from 11 s (8 atoms, 256 k-points, light settings) to 54 s (16 atoms, 128 k-points, spin-polarised, light settings) on 4 vCPUs (AMD EPYC), summing to 5.2 min.", "r²SCAN relaxation (8 atoms, 360 k-points, 6 steps): 30 s on 4 vCPUs (AMD EPYC).", "r²SCAN single point with band energies (8 atoms, 392 k-points, bands at 186 k-points): 37 s on 4 vCPUs (AMD EPYC).", "r²SCAN single point with density of states (8 atoms, 245 k-points, 1,960-point k-mesh for the density of states): 28 s on 4 vCPUs (AMD EPYC).", "r²SCAN+SOC single point with density of states (8 atoms, 245 k-points, 1,960-point k-mesh for the density of states): 35 s on 16 vCPUs (AMD EPYC).", "Together these used 37 vCPU-minutes."]}}